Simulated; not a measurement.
{"series": "Ions by the loss of Br from SnCl₃₋ₙBrₙ, in the gas", "what_changes": "the number of Cl ligands that Br replaces, n", "about": "These values are gathered from the members' own records, and the series may have further members that aren't given here. A pair of members is compared in the methods that have both. The methods disagree on it if two put it in opposite orders, each by more than any stated margin, and it's otherwise too close to tell if one is within that margin. Signs are counted likewise. A percentage is null where the mean size is within the margin. Agreement between methods doesn't show that they're right.", "quantities": [{"quantity": "the threshold at 0 K of dissociative attachment, with the electron on what is lost, in eV", "methods_and_checks": ["A threshold is the least energy that an electron has to bring for the parts at rest, with no barrier or resonance calculated, and a negative one means that the step gives out energy. Single points in PySCF, in a triple-zeta basis with diffuse functions (quadruple zeta for CCSD(T)), on ωB97X-D3(BJ) structures, with a shared spin–orbit shift and, unless the value is vertical, zero-point energy. A member may never have been made. Each ion has the lowest form that any start reached. Other isomers weren't searched for, and may lie lower. Thresholds of attachment aren't checked against measurements."], "members": [{"member": "e⁻ + SnCl2Br → SnCl2 + Br⁻", "ωB97M-V": -1.96, "PBE0-D3(BJ)": -1.82, "r²SCAN-D4": -1.78, "B2GP-PLYP-D3(BJ)": -1.95, "CCSD(T)": -2.0}, {"member": "e⁻ + SnClBr2 → SnClBr + Br⁻", "ωB97M-V": -1.91, "PBE0-D3(BJ)": -1.77, "r²SCAN-D4": -1.74, "B2GP-PLYP-D3(BJ)": -1.9, "CCSD(T)": -1.95}, {"member": "e⁻ + SnBr3 → SnBr2 + Br⁻", "ωB97M-V": -1.85, "PBE0-D3(BJ)": -1.72, "r²SCAN-D4": -1.69, "B2GP-PLYP-D3(BJ)": -1.85, "CCSD(T)": -1.9}], "agreement": {"margin": 0.05, "all methods": {"on_each_member's_sign": {"agree": 3, "disagree": 0}, "on_each_pair's_order": {"agree": 1, "disagree": 0, "too_close_to_tell": 2}}, "PBE0-D3(BJ) against ωB97M-V": {"on_each_member's_sign": {"agree": 3, "disagree": 0}, "on_each_pair's_order": {"agree": 1, "disagree": 0, "too_close_to_tell": 2}, "mean_difference": 0.137, "mean_absolute_difference_as_percent_of_the_mean_size": 7.2, "mean_absolute_difference_in_changes_between_members_as_percent_of_their_mean_size": 9.1}, "r²SCAN-D4 against ωB97M-V": {"on_each_member's_sign": {"agree": 3, "disagree": 0}, "on_each_pair's_order": {"agree": 1, "disagree": 0, "too_close_to_tell": 2}, "mean_difference": 0.17, "mean_absolute_difference_as_percent_of_the_mean_size": 8.9, "mean_absolute_difference_in_changes_between_members_as_percent_of_their_mean_size": 18.2}, "B2GP-PLYP-D3(BJ) against ωB97M-V": {"on_each_member's_sign": {"agree": 3, "disagree": 0}, "on_each_pair's_order": {"agree": 1, "disagree": 0, "too_close_to_tell": 2}, "mean_difference": 0.00667, "mean_absolute_difference_as_percent_of_the_mean_size": 0.3, "mean_absolute_difference_in_changes_between_members_as_percent_of_their_mean_size": 9.1}, "CCSD(T) against ωB97M-V": {"on_each_member's_sign": {"agree": 3, "disagree": 0}, "on_each_pair's_order": {"agree": 1, "disagree": 0, "too_close_to_tell": 2}, "mean_difference": -0.0433, "mean_absolute_difference_as_percent_of_the_mean_size": 2.3, "mean_absolute_difference_in_changes_between_members_as_percent_of_their_mean_size": 9.1}}}, {"quantity": "the threshold at 0 K of dissociative ionisation, in eV", "methods_and_checks": ["A threshold is the least energy that an electron has to bring for the parts at rest, with no barrier or resonance calculated, and a negative one means that the step gives out energy. Single points in PySCF, in a triple-zeta basis with diffuse functions (quadruple zeta for CCSD(T)), on ωB97X-D3(BJ) structures, with a shared spin–orbit shift and, unless the value is vertical, zero-point energy. A member may never have been made. Each ion has the lowest form that any start reached. Other isomers weren't searched for, and may lie lower. The check that follows covers only the members that are marked as within it. On 16 measured thresholds of dissociative ionisation (of halomethanes, three hydrides and three carbonyls), ωB97M-V is off by a mean of 0.25 eV (2.1%), which passes the limit of 3% that was set beforehand, as do its trends."], "members": [{"member": "e⁻ + SnCl2Br → SnCl2⁺ + Br + 2 e⁻", "ωB97M-V": 11.21, "PBE0-D3(BJ)": 11.29, "r²SCAN-D4": 11.36, "B2GP-PLYP-D3(BJ)": 11.25, "CCSD(T)": 11.26}, {"member": "e⁻ + SnClBr2 → SnClBr⁺ + Br + 2 e⁻", "ωB97M-V": 11.02, "PBE0-D3(BJ)": 11.09, "r²SCAN-D4": 11.17, "B2GP-PLYP-D3(BJ)": 11.05, "CCSD(T)": 11.06}, {"member": "e⁻ + SnBr3 → SnBr2⁺ + Br + 2 e⁻", "ωB97M-V": 10.86, "PBE0-D3(BJ)": 10.92, "r²SCAN-D4": 11.0, "B2GP-PLYP-D3(BJ)": 10.87, "CCSD(T)": 10.89}], "agreement": {"margin": 0.05, "all methods": {"on_each_member's_sign": {"agree": 3, "disagree": 0}, "on_each_pair's_order": {"agree": 3, "disagree": 0}}, "PBE0-D3(BJ) against ωB97M-V": {"on_each_member's_sign": {"agree": 3, "disagree": 0}, "on_each_pair's_order": {"agree": 3, "disagree": 0}, "mean_difference": 0.07, "mean_absolute_difference_as_percent_of_the_mean_size": 0.6, "mean_absolute_difference_in_changes_between_members_as_percent_of_their_mean_size": 5.7}, "r²SCAN-D4 against ωB97M-V": {"on_each_member's_sign": {"agree": 3, "disagree": 0}, "on_each_pair's_order": {"agree": 3, "disagree": 0}, "mean_difference": 0.147, "mean_absolute_difference_as_percent_of_the_mean_size": 1.3, "mean_absolute_difference_in_changes_between_members_as_percent_of_their_mean_size": 2.9}, "B2GP-PLYP-D3(BJ) against ωB97M-V": {"on_each_member's_sign": {"agree": 3, "disagree": 0}, "on_each_pair's_order": {"agree": 3, "disagree": 0}, "mean_difference": 0.0267, "mean_absolute_difference_as_percent_of_the_mean_size": 0.2, "mean_absolute_difference_in_changes_between_members_as_percent_of_their_mean_size": 8.6}, "CCSD(T) against ωB97M-V": {"on_each_member's_sign": {"agree": 3, "disagree": 0}, "on_each_pair's_order": {"agree": 3, "disagree": 0}, "mean_difference": 0.04, "mean_absolute_difference_as_percent_of_the_mean_size": 0.4, "mean_absolute_difference_in_changes_between_members_as_percent_of_their_mean_size": 5.7}}}, {"quantity": "the threshold at 0 K of dissociative attachment, with the electron on what remains, in eV", "methods_and_checks": ["A threshold is the least energy that an electron has to bring for the parts at rest, with no barrier or resonance calculated, and a negative one means that the step gives out energy. Single points in PySCF, in a triple-zeta basis with diffuse functions (quadruple zeta for CCSD(T)), on ωB97X-D3(BJ) structures, with a shared spin–orbit shift and, unless the value is vertical, zero-point energy. A member may never have been made. Each ion has the lowest form that any start reached. Other isomers weren't searched for, and may lie lower. Thresholds of attachment aren't checked against measurements."], "members": [{"member": "e⁻ + SnCl2Br → SnCl2⁻ + Br", "ωB97M-V": -0.33, "PBE0-D3(BJ)": -0.17, "r²SCAN-D4": -0.11, "B2GP-PLYP-D3(BJ)": -0.28, "CCSD(T)": -0.32}, {"member": "e⁻ + SnClBr2 → SnClBr⁻ + Br", "ωB97M-V": -0.34, "PBE0-D3(BJ)": -0.18, "r²SCAN-D4": -0.12, "B2GP-PLYP-D3(BJ)": -0.29, "CCSD(T)": -0.34}, {"member": "e⁻ + SnBr3 → SnBr2⁻ + Br", "ωB97M-V": -0.36, "PBE0-D3(BJ)": -0.19, "r²SCAN-D4": -0.13, "B2GP-PLYP-D3(BJ)": -0.29, "CCSD(T)": -0.36}], "agreement": {"margin": 0.05, "all methods": {"on_each_member's_sign": {"agree": 3, "disagree": 0}, "on_each_pair's_order": {"agree": 0, "disagree": 0, "too_close_to_tell": 3}}, "PBE0-D3(BJ) against ωB97M-V": {"on_each_member's_sign": {"agree": 3, "disagree": 0}, "on_each_pair's_order": {"agree": 0, "disagree": 0, "too_close_to_tell": 3}, "mean_difference": 0.163, "mean_absolute_difference_as_percent_of_the_mean_size": 47.6, "mean_absolute_difference_in_changes_between_members_as_percent_of_their_mean_size": null}, "r²SCAN-D4 against ωB97M-V": {"on_each_member's_sign": {"agree": 3, "disagree": 0}, "on_each_pair's_order": {"agree": 0, "disagree": 0, "too_close_to_tell": 3}, "mean_difference": 0.223, "mean_absolute_difference_as_percent_of_the_mean_size": 65.0, "mean_absolute_difference_in_changes_between_members_as_percent_of_their_mean_size": null}, "B2GP-PLYP-D3(BJ) against ωB97M-V": {"on_each_member's_sign": {"agree": 3, "disagree": 0}, "on_each_pair's_order": {"agree": 0, "disagree": 0, "too_close_to_tell": 3}, "mean_difference": 0.0567, "mean_absolute_difference_as_percent_of_the_mean_size": 16.5, "mean_absolute_difference_in_changes_between_members_as_percent_of_their_mean_size": null}, "CCSD(T) against ωB97M-V": {"on_each_member's_sign": {"agree": 3, "disagree": 0}, "on_each_pair's_order": {"agree": 0, "disagree": 0, "too_close_to_tell": 3}, "mean_difference": 0.00333, "mean_absolute_difference_as_percent_of_the_mean_size": 1.0, "mean_absolute_difference_in_changes_between_members_as_percent_of_their_mean_size": null}}}]}